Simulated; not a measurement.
{"material": "amorphous Si₄₅Al₄₁Zr₁₄ oxide", "nominal_atomic_percent": {"Al": 14.67, "O": 64.22, "Si": 16.1, "Zr": 5.01}, "how_its_cells_were_made": "The learned potential PET-MAD-S 1.6 cooled 6 melts of about 100 atoms (starting temperature 4100 to 4400 K) at 90 to 96 K/ps, with its pressure corrected to DFT's, to 45% of their starting temperature, and then to 300 K in a few ps. VASP, in r²SCAN+rVV10 without spin, then relaxed each glass's atoms and volume at 0 K. Springs kept the hot anions from pairing. So fast a quench leaves more disorder than a real glass has, and the composition may really crystallise or unmix.", "cell": "Number 6 of 6. One cell's values scatter about the glass's.", "atoms_in_the_cell": {"Al": 16, "O": 66, "Si": 16, "Zr": 5}, "structure": {"method": "A learned potential's quench, last relaxed in r²SCAN+rVV10 by our DFT code.", "cubic_cell_side_angstrom": 10.947, "positions_angstrom": {"Al": [[1.87, 1.91, 9.44], [8.37, 8.47, 10.1], [8.32, 1.07, 3.85], [9.99, 0.93, 9.53], [0.05, 5.76, 6.0], [4.59, 6.91, 0.83], [10.27, 9.92, 3.9], [5.18, 0.56, 3.37], [5.94, 10.67, 5.64], [5.06, 4.61, 5.34], [5.87, 9.22, 9.81], [6.03, 4.45, 10.61], [7.43, 0.07, 0.98], [7.22, 3.17, 1.59], [1.67, 10.15, 10.67], [5.05, 2.97, 7.7]], "O": [[6.74, 9.97, 7.01], [5.98, 9.21, 4.58], [0.83, 0.5, 9.7], [2.24, 1.94, 4.68], [2.14, 8.7, 9.83], [10.4, 4.08, 6.22], [0.7, 4.36, 0.51], [1.68, 5.09, 6.22], [0.68, 6.65, 10.22], [8.3, 5.38, 5.08], [10.82, 6.88, 7.28], [2.85, 10.71, 7.18], [9.76, 8.63, 9.13], [9.26, 10.67, 5.19], [3.54, 1.45, 9.07], [3.54, 3.84, 7.29], [7.73, 4.42, 2.66], [7.66, 3.68, 10.85], [9.93, 8.36, 3.01], [5.9, 6.08, 0.11], [4.87, 8.66, 0.29], [0.46, 0.97, 6.15], [3.09, 9.44, 2.23], [4.76, 10.05, 8.86], [6.11, 3.74, 6.46], [0.99, 9.85, 4.23], [3.14, 6.49, 0.02], [2.4, 2.57, 0.06], [9.86, 0.38, 2.9], [7.65, 1.56, 2.16], [6.62, 0.78, 4.38], [9.89, 2.62, 9.83], [5.26, 3.39, 9.43], [9.32, 0.41, 0.24], [9.43, 0.58, 7.91], [7.66, 7.12, 3.07], [8.64, 2.36, 4.98], [6.23, 1.07, 10.93], [3.33, 10.89, 0.22], [8.6, 8.1, 6.83], [1.53, 7.42, 2.65], [2.12, 3.48, 2.55], [1.18, 2.84, 8.21], [5.94, 5.66, 4.21], [8.63, 7.73, 0.68], [3.21, 8.35, 4.65], [7.91, 9.76, 2.26], [5.45, 10.57, 1.92], [6.97, 8.1, 8.91], [4.03, 1.68, 2.58], [0.6, 10.25, 1.11], [4.09, 5.94, 6.03], [10.85, 6.3, 4.38], [10.83, 9.5, 6.9], [9.53, 5.26, 10.24], [7.31, 9.81, 10.58], [10.42, 6.18, 1.71], [5.5, 3.47, 1.1], [8.24, 3.98, 8.27], [6.05, 7.41, 6.59], [0.26, 1.95, 1.44], [5.14, 1.22, 7.17], [4.26, 0.09, 4.81], [2.7, 6.37, 8.38], [4.22, 7.17, 2.59], [4.13, 3.65, 4.3]], "Si": [[10.78, 5.67, 0.2], [8.89, 3.85, 9.73], [3.01, 5.4, 7.12], [7.5, 5.61, 3.68], [2.92, 8.07, 3.08], [8.41, 8.25, 2.16], [7.09, 8.42, 7.26], [10.04, 8.23, 7.58], [0.03, 6.99, 2.97], [2.19, 7.08, 9.82], [10.14, 0.01, 6.59], [3.16, 2.7, 3.52], [10.52, 0.49, 1.39], [1.35, 3.1, 1.18], [4.11, 0.29, 8.05], [4.2, 9.89, 1.17]], "Zr": [[2.3, 10.8, 5.28], [8.29, 3.77, 6.23], [4.57, 1.94, 0.06], [5.14, 7.55, 4.82], [1.13, 2.97, 6.34]]}}, "density": {"method": "The volume that VASP's r²SCAN+rVV10 gave after the learned potential's quench.", "known_error": "It was 4% from the measured density (root mean square) in 45 oxide glasses and dense films.", "g_per_cm3": 3.03}, "thermal_conductivity": {"method": "Calculated by the harmonic theory of Allen and Feldman, in r²SCAN+rVV10 without spin, by our plane-wave PAW DFT code. That relaxed the cell's atoms again at its volume, to 0.003 eV/Å, and found its force constants by perturbation theory, at 500 eV and Γ. They were interpolated to 4×4×4 wavevectors, with the long-ranged forces of the Born charges. A mode's diffusivity sums its couplings to the others by the heat flux, and we gave that sum's delta function a Gaussian's standard deviation of 1.4 meV, which is four spacings of the lower half of the modes. The modes have Bose–Einstein statistics, and the structure is frozen at every temperature. Anharmonicity, the long free paths of sound waves, any electrons' heat and a film's interfaces are left out.", "known_error": "It usually reads low, and it failed its check on films. For about 55 bulk oxide glasses at room temperature, it gave a median 0.8 of the measured value, and 0.65 to 1.1 for eight in ten. About a quarter of those were measured as diffusivities, which we multiplied by our own heat capacities. For 19 oxide and nitride films the median was 0.8 too, but that range was 0.5 to 1.6, and it predicted the changes between one laboratory's films no better than assuming none. In–Zn and In–Ga–Zn oxides read 0.45 to 0.75, and no oxide of Hf or Zr could be checked. Other temperatures are nearly unchecked, and the cold values can be much lower still, as Si₃N₄'s was at 100 K.", "cautions": ["Some of these results are doubtful; see the notes after them."], "at_300_k_w_per_m_k": 0.995, "along_x_y_and_z_at_300_k_w_per_m_k": [0.989, 0.947, 1.05], "by_temperature_w_per_m_k": {"100 K": 0.479, "150 K": 0.677, "200 K": 0.817, "250 K": 0.919, "300 K": 0.995, "400 K": 1.1, "500 K": 1.16, "600 K": 1.2}, "notes_on_the_results": {"cautions": ["In this cell, some interpolated modes away from Γ are imaginary, and are left out.", "In this cell, halving or doubling the Gaussian changes the value at 100 K by 11%."]}}, "dielectric_response": {"method": "Perturbation theory in r²SCAN+rVV10 by our DFT code, on a shifted 2×2×2 mesh, with the ions' part from the harmonic modes at Γ. One soft mode can dominate that part in a cell.", "known_error": "These weren't themselves checked against measurements. In 356 oxide cells both constants were a median 2% above those of a method in VASP, whose static constant erred by about 25% against measured oxides. That one was 1.6 to 1.8 times too high for five of nine films with much La or Zr, and only 0.4 to 0.6 of the four highest measured constants, those of Nb₂O₅, SrTa₂O₆, LaLuO₃ and a bismuth borate.", "electronic_dielectric_constant": 2.71, "static_dielectric_constant": 7.63, "mean_born_charges_e": {"Al": 2.82, "O": -1.81, "Si": 3.29, "Zr": 4.31}}, "run_times": ["r²SCAN+rVV10 relaxation, perturbation theory with a field and Allen–Feldman sums in our DFT code (103 atoms): 374 s on 16 vCPUs (AMD EPYC)."]}